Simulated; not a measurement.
{"formula": "Ti5Pd4P4", "space_group": "I4/m", "property": "orbital make-up of the electronic states", "method": {"name": "r²SCAN, with Löwdin's projections of the states", "program": "our DFT code", "known_error": "In our tests on 61 crystals, our DFT code and VASP agreed within 0.05 eV on a centre and 1 point on a share nine times in ten, but another choice of orbitals often changes a share by 10 to 60% of itself, and typically moves a centre by 0.1 eV, or by 0.3 for an early metal's d and 0.7 for a metal's p."}, "notes": ["Our DFT code projects the states on free atoms' orbitals, made orthogonal by Löwdin's method, and our own script averages over energy, so counts and shares are approximate.", "A shell's centre is the mean energy of the middle 80% of its filled states, over all its element's atoms, and its marks are the means around their 10% and 90% points. Its count includes its share of the bonds, so a formally empty shell has one too.", "Energies are from the Fermi level, and states are counted down to −12 eV, or −17 for Ti 3d and P 3p. A shell may have gaps between its marks, so its centre is a mean and needn't be a level. Weight in a distant band can pull a mark far out, and the centre too.", "Densities of states are of both spins, and are converged to about 5%, except beside narrow peaks and in dips. Those at the Fermi level are averaged over about 0.1 eV, so beside a steep edge they take in its tail.", "The rest of the states lies in shells that aren't named, such as most elements' outer s, or in no orbital, as between the atoms. Most metals' empty p shells aren't projected on, so their neighbours' counts and shares take in part of that weight."], "structure": {"cell": {"a": 10.224, "c": 3.6}, "sites": [["Ti", "2a", 0, 0, 0], ["Ti", "8h", 0.3054, 0.3822, 0], ["Pd", "8h", 0.1171, 0.5956, 0], ["P", "8h", 0.0632, 0.2342, 0]], "relaxed_in": "r²SCAN", "starting_structure": "a calculated one, made by putting other elements into a structure from the Materials Project or the Crystallography Open Database and relaxing it with the learned potential PET-OMat"}, "values": {"filled_shells": {"Ti 3d": {"electrons_per_atom": 3.0, "centre_eV": -2.14, "lower_mark_eV": -6.1, "upper_mark_eV": -0.3}, "Pd 4d": {"electrons_per_atom": 9.2, "centre_eV": -3.89, "lower_mark_eV": -6.1, "upper_mark_eV": -1.7}, "P 3p": {"electrons_per_atom": 3.8, "centre_eV": -4.71, "lower_mark_eV": -6.7, "upper_mark_eV": -1.5}}, "states_at_the_fermi_level_per_eV_per_atom": 0.58, "mean_states_per_eV_per_atom_in_ranges_from_the_fermi_level": {"−1.5 to 0 eV": 0.6, "−0.3 to 0 eV": 0.53, "0 to 0.3 eV": 0.64, "0 to 1.5 eV": 0.69}, "shares_at_the_fermi_level_percent": {"Ti 3d": 69, "Pd 4d": 14, "P 3p": 7, "the rest": 10}, "states_at_the_fermi_level_per_eV_per_atom_of_its_element": {"Ti 3d": 1.05, "Pd 4d": 0.27, "P 3p": 0.13}}, "ground_state": {"method": "r²SCAN", "program": "our DFT code", "energy_above_hull_meV_per_atom": 16, "magnetic_order": "none"}, "notes_on_the_results": {"notes": ["Within 1.5 eV of the Fermi level the density of states, per eV and atom and averaged over about 0.1 eV, is highest (1.02) at +1.20 eV. Within 1.5 eV of the Fermi level it is lowest (0.46) at +0.90 eV."]}, "run_times": {"this_property": ["Our DFT code, r²SCAN single point with density of states (13 atoms, 11×11×11 k-mesh, 19×19×19 k-mesh for the density of states): 95 s on 16 vCPUs (AMD EPYC)."]}}